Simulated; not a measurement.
{"formula": "Ba2NbOS3", "space_group": "Immm", "property": "electric field gradients and quadrupole couplings", "method": {"name": "r²SCAN", "program": "dft", "known_error": "In our tests on 74 crystals, none a known magnet or with a U, 83 quadrupole couplings lay typically 10% from the measured ones, but small ones can be far off, and in four salts with nearly degenerate d orbitals Fe's Mössbauer splittings were mostly 1.6 to 3 times too large."}, "notes": ["The gradients are for atoms at rest. Vzz is the tensor's principal value of largest size. A coupling is the size of eQVzz/h, for the isotope's tabulated quadrupole moment Q (Stone, IAEA, INDC(NDS)-0833, 2021). A site's number counts its element's sites in the structure's order.", "The gradients are those of the magnetic state, whose order, uneven filling of the orbitals or slight distortion can give a site a gradient or an asymmetry that the structure's symmetry forbids. Where it makes a site's atoms differ, the largest is given. An NQR line leaves out the hyperfine field of that order, which would split it."], "caution": "Some of these results are doubtful; see the notes after them.", "values": {"sites": {"Ba": {"Vzz_1e21_V_per_m2": -4.45, "asymmetry": 0.84, "isotope": "137Ba", "quadrupole_coupling_size_MHz": 25.4, "highest_NQR_line_MHz": 14.1}, "Nb": {"Vzz_1e21_V_per_m2": -7.19, "asymmetry": 0.2, "Vzz_axis": "along a (towards a neighbouring O)", "isotope": "93Nb", "quadrupole_coupling_size_MHz": 55.7, "highest_NQR_line_MHz": 9.24}, "O": {"Vzz_1e21_V_per_m2": -0.51, "asymmetry": 0.85, "isotope": "17O", "quadrupole_coupling_size_MHz": 0.319, "highest_NQR_line_MHz": 0.086}, "S1": {"Vzz_1e21_V_per_m2": 4.02, "asymmetry": 0.59, "isotope": "33S", "quadrupole_coupling_size_MHz": 6.75, "highest_NQR_line_MHz": 3.56}, "S2": {"Vzz_1e21_V_per_m2": 3.84, "asymmetry": 0.18, "isotope": "33S", "quadrupole_coupling_size_MHz": 6.45, "highest_NQR_line_MHz": 3.24}}}, "structure": {"cell": {"a": 4.045, "b": 4.954, "c": 16.284}, "sites": [["Ba", "4i", 0, 0, 0.3537], ["Nb", "2a", 0, 0, 0], ["O", "2b", 0, 0.5, 0.5], ["S", "2d", 0.5, 0, 0.5], ["S", "4i", 0, 0, 0.1588]], "relaxed_in": "r²SCAN", "starting_structure": "a calculated one from the Alexandria database"}, "ground_state": {"method": "r²SCAN", "program": "dft", "energy_above_hull_meV_per_atom": 56, "magnetic_order": "antiferromagnetic"}, "notes_on_the_results": {"notes": ["By Löwdin's projections, Nb's d orbitals hold 3.60 electrons, and dxy + dx²−y² − (dxz + dyz)/2 − dz² is +0.59, with z along the axis of Vzz. These counts move charge from anions to cations, so they compare only between sites with like neighbours, and to about 0.03 electron. A positive imbalance makes Vzz more positive, but uneven p orbitals, which aren't counted, often outweigh it.", "At Ba, O, S1 and S2, a coarser mesh of k-points may change the gradient by up to a quarter, or by 0.04 × 10²¹ V/m² where it is small.", "Where the asymmetry is near 1, Vzz's sign and axis say little.", "The remaining notes are on the crystal's structure and ground state.", "Only some starts reach its moments, and DFT often gives such a metal moments that the real one lacks, so this one's may not be real."]}, "run_times": {"this_property": ["r²SCAN single point with electric field gradients, 2 runs (14 atoms, spin-polarised): 82 s (648 k-points) and 83 s (288 k-points) on 16 vCPUs.", "r²SCAN single point (14 atoms, 288 k-points, spin-polarised): 1.8 min on 16 vCPUs (Intel Xeon).", "Together these used 72 vCPU-minutes."]}}